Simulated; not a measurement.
{"formula": "Mn(SO4)Cl", "space_group": "C2/c", "property": "relaxed structure and formation energy", "method": {"name": "r²SCAN+U (U = 1.7 eV on Mn)", "program": "dft", "known_error": "On oxides and halides with a U in our tests, it missed measured formation enthalpies by 0.03 eV per atom and volumes by 1% on average. Its competing phases and elements may have used any of our builds. Put on one zero, their energies agreed within 0.13 meV per atom in nine of ten, but about one magnetic run in fifty ended in another state."}, "notes": ["A learned potential took the relaxation's first steps, and DFT finished it. No distortion of lower symmetry was looked for, except any that an order of spins or orbitals brings, so the crystal may be unstable against one.", "The hull is built from a list of measured and predicted phases of these elements, in the same method. Most of those were relaxed by a learned potential and then loosely by DFT, which in a few left the potential's cell as it was.", "The energies of the metals with a U, and of O₂, F₂ and Cl₂, each have a shift that is fitted to measured formation enthalpies.", "A label such as O1 counts that element's sites, in the structure's order.", "Our list of phases has no other structure of this formula, so none was compared.", "Its gap is called direct or indirect in the zone of the magnetic cell, which is twice as large as the crystal's primitive cell and folds its bands.", "In our tests on oxides, the gap in r²SCAN with a U missed measured ones by 0.5 eV on average, and was about as often too wide as too narrow.", "r²SCAN+U can choose the wrong magnetic order, or give one to a crystal that really has none."], "caution": "Some of these results are doubtful; see the notes after them.", "values": {"formation_energy_eV_per_atom": -1.575, "energy_above_hull_meV_per_atom": 14, "band_gap_eV": 1.29, "gap_is_direct": false, "least_direct_gap_eV": 1.3, "density_g_per_cm3": 3.12, "volume_Å3_per_atom": 14.19, "magnetic_order": "antiferromagnetic", "kind_of_order_is_decided_in_this_method": true, "net_moment_μB_per_formula_unit": 0.0, "dimensions_of_bonding": 3, "is_polar": false, "nearest_neighbours_Å": {"S–O": 1.45, "Mn–O": 1.9, "Mn–Cl": 2.34}, "neighbours": {"Mn": "4 O (2 at 1.90 and 2 at 2.23 Å, the nearest two 180° apart) and 2 Cl at 2.34 Å [MnO₄Cl₂ octahedron, uneven bonds]", "S": "4 O (2 at 1.45 and 2 at 1.50 Å)", "Cl": "2 Mn at 2.34 Å (117° apart)", "O1": "1 S at 1.45 Å and 1 Mn at 2.23 Å (S–O–Mn 144°)", "O2": "1 S at 1.50 Å and 1 Mn at 1.90 Å (S–O–Mn 138°)"}, "lowest_mixture_of_other_formulas": [{"formula": "Mn2(SO4)3", "space_group": "P2_1/c", "share_of_atoms": 0.809, "formation_energy_eV_per_atom": -1.668, "structure_is_from": "the Materials Project"}, {"formula": "MnCl3", "space_group": "P-1", "share_of_atoms": 0.191, "formation_energy_eV_per_atom": -1.249, "structure_is_by_analogy": true}], "energy_above_that_mixture_meV_per_atom": 14}, "structure": {"cell": {"a": 7.58, "b": 7.651, "c": 7.665, "beta": 116.69}, "sites": [["Mn", "4c", 0.25, 0.25, 0], ["S", "4e", 0, 0.0732, 0.25], ["Cl", "4e", 0, 0.591, 0.25], ["O", "8f", 0.0318, 0.1784, 0.1087], ["O", "8f", 0.1787, 0.0417, 0.8493]], "relaxed_in": "r²SCAN+U (U = 1.7 eV on Mn)", "before_relaxation": {"source": "a calculated one, made by putting other elements into a structure from the Materials Project or the Crystallography Open Database and relaxing it with the learned potential PET-OMat", "space_group": "C2/c", "cell": {"a": 7.698, "b": 7.736, "c": 7.801, "beta": 116.92}, "sites": [["Mn", "4c", 0.25, 0.25, 0], ["S", "4e", 0, 0.0758, 0.25], ["Cl", "4e", 0, 0.5934, 0.25], ["O", "8f", 0.0355, 0.181, 0.113], ["O", "8f", 0.178, 0.0377, 0.8523]]}}, "notes_on_the_results": {"notes": ["Through its 2 Cl and 4 O, Mn shares corners with 2 Mn (Mn–Cl–Mn 117°) and 4 S. Through its 4 O, S shares corners with 4 Mn.", "The formation energy is relative to Mn's fitted energy, orthorhombic S₈, Cl₂'s fitted energy and O₂'s fitted energy.", "Occupations of the d shells' natural orbitals, out of 1 for each spin, with U = 1.7 eV on Mn: Mn, majority 1.00, 0.99 × 3, 0.51 and minority 0.23, 0.12, 0.08, 0.06, 0.05.", "The electrons with a U may settle in several states, and this is the lowest that a search found in this cell."]}, "run_times": {"relaxation_and_ground_state": ["The learned potential PET-OMat, first guess at the structure, which DFT may not use (14 atoms): 13 s on 4 vCPUs (Intel Xeon).", "r²SCAN+U single point, 7 runs (14 atoms, spin-polarised): from 11 s (48 k-points, light settings) to 20 s (64 k-points, light settings) on 4 vCPUs (Intel Xeon), summing to 1.9 min.", "r²SCAN+U single point, 10 runs (spin-polarised): from 6 s (28 atoms, 18 k-points, light settings) to 72 s (28 atoms, 90 k-points) on 16 vCPUs (Intel Xeon), summing to 2.5 min.", "r²SCAN+U search for the lowest filling of the orbitals, 2 runs (spin-polarised, light settings): 11 s (14 atoms, 18 k-points) and 27 s (28 atoms, 8 k-points) on 4 vCPUs (Intel Xeon).", "r²SCAN+U relaxation (14 atoms, 45 k-points, spin-polarised, 6 steps): 8 s on 16 vCPUs (Intel Xeon).", "r²SCAN+U single point with band energies, 3 runs (28 atoms, 90 k-points, spin-polarised): from 37 s (bands at 61 k-points) to 69 s (bands at 114 k-points) on 16 vCPUs (Intel Xeon), summing to 2.4 min.", "Together these used 92 vCPU-minutes."]}}